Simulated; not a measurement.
{"material": "HfNI on SnSe", "family": "stacked monolayers of unlike semiconductors", "design": {"first": "SnSe", "second": "HfNI"}, "what": "The band offsets of one monolayer on another. The barrier for an electron is the second sheet's conduction edge less the first's, and for a hole the first's valence edge less the second's. Where a sheet's two faces are of different elements, the one named last faces the other sheet. A polar sheet's free structure may be given either way up. No sheet's stability was tested. Structures are Cartesian, in Å.", "method": "Each free sheet is relaxed in r²SCAN+rVV10 within its structure type, after a rough relaxation in PBEsol. Its band edges against the vacuum are HSE06's, with r²SCAN's shift by spin–orbit coupling. A slightly strained common cell, relaxed in r²SCAN+rVV10, adds the dipole that joining makes. It stands for a twisted or incommensurate stack, on which the spacing and binding depend. The sheets' mixing of states and screening of each other are left out, as are excitons, and an alloy is one ordered cell. All is in VASP, without spin polarisation.", "check_against_measurements": {"summary": "No barrier for electrons was scored against a measurement in this family. Five between dichalcogenides of Mo, W or Pt were missed by 0.07 eV on average (Baranowski 2017, Li 2021, Catanzaro 2023, Zhao 2024, Zhang 2025). The one that was found for another sheet, from MoS₂ into BN, is converted from two measurements for holes that disagree (Xing 2020, Huberich 2026), and the calculation is 1.3 eV under their mean. The barrier for holes failed its check, mostly through doubtful measurements that it missed by up to 2.8 eV, as from WSe₂ into SnS₂ (Zribi 2019). It was 0.4 to 0.5 eV too small into BN from three dichalcogenides (Ulstrup 2019, Sushko 2020, Magorrian 2022), and 0.4 too large from MoSe₂ into PbI₂ (Xiao 2020). From WS₂ into GaS it is 0.97 eV, against 0.58 for stoichiometric GaS and 0.92 for a sulphur-poor film (Lu 2021). The least change below is a guess from those misses. No binding energy was checked.", "properties": {"barrier for electrons": {"bar": "unchecked", "least_change_taken_as_resolved": "0.6 eV"}}, "failed": {"barrier for holes": "an error in a change of 1.12 eV, against a bar of 0.35 and 1.07 for predicting no change, mostly through three doubtful measurements among nine"}}, "caution": "Some of these results are doubtful; see the notes after them.", "first": {"name": "SnSe", "formula": "SnSe", "structure_type": "puckered, like black phosphorus", "edges_against_the_facing_vacuum_eV": {"r2SCAN": {"valence": -4.606, "conduction": -3.235}, "HSE06": {"valence": -4.74, "conduction": -3.15}, "HSE06_with_spin_orbit_shift": {"valence": -4.735, "conduction": -3.224}}, "edges_in_this_cell's_zone": ["0.56 Å⁻¹ from Γ", "0.63 Å⁻¹ from Γ"], "gap_eV": 1.51, "least_direct_gap_eV": 1.711, "vacuum_rise_from_far_to_facing_side_eV": -0.0, "before_relaxing": {"symbols": ["Sn", "Se", "Sn", "Se"], "cell": [[4.2735, 0.0, 0.0], [0.0, 4.7138, 0.0], [0.0, 0.0, 16.7454]], "positions": [[0.0, 0.188552, 9.7454], [2.13675, 2.168348, 9.7454], [2.13675, 2.545452, 7.0], [0.0, -0.188552, 7.0]]}, "relaxed": {"symbols": ["Sn", "Se", "Sn", "Se"], "cell": [[4.174051, 0.0, 0.0], [0.0, 4.486078, 0.0], [0.0, 0.0, 16.911539]], "positions": [[0.0, 0.180593, 9.911539], [2.087026, 2.062446, 9.670984], [2.087026, 2.423632, 7.0], [0.0, 4.305485, 7.240555]]}}, "second": {"name": "HfNI", "formula": "HfNI", "structure_type": "like β-ZrNCl", "edges_against_the_facing_vacuum_eV": {"r2SCAN": {"valence": -5.295, "conduction": -4.023}, "HSE06": {"valence": -5.589, "conduction": -3.805}, "HSE06_with_spin_orbit_shift": {"valence": -5.179, "conduction": -3.813}}, "edges_in_this_cell's_zone": ["Γ", "K"], "gap_eV": 1.367, "least_direct_gap_eV": 2.448, "vacuum_rise_from_far_to_facing_side_eV": 0.0, "before_relaxing": {"symbols": ["I", "Hf", "N", "N", "Hf", "I"], "cell": [[3.62, 0.0, 0.0], [-1.81, 3.135012, 0.0], [0.0, 0.0, 21.151908]], "positions": [[1.81, 1.045004, 7.0], [0.0, 0.0, 9.275954], [-0.0, 2.090008, 9.725954], [0.0, 0.0, 11.425954], [-0.0, 2.090008, 11.875954], [1.81, 1.045004, 14.151908]]}, "relaxed": {"symbols": ["I", "Hf", "N", "N", "Hf", "I"], "cell": [[3.686929, 0.0, 0.0], [-1.843465, 3.192975, 0.0], [0.0, 0.0, 20.91939]], "positions": [[1.843465, 1.064325, 7.0], [0.0, -0.0, 9.194117], [0.0, 2.12865, 9.592948], [0.0, -0.0, 11.326442], [0.0, 2.12865, 11.725273], [1.843465, 1.064325, 13.91939]]}}, "alignment": "type II, with electrons in HfNI and holes in SnSe, 0.78 eV apart", "barriers_from_first_into_second_eV": {"electron": -0.732, "hole": 0.588}, "stack": {"principal_strains": [[0.0074, -0.0131], [0.0137, -0.0072]], "spacing_A": 3.581, "rigid_binding_meV_per_A2": 17.61, "rise_of_second_sheet_by_the_dipole_eV": -0.144, "before_relaxing": {"symbols": ["Sn", "Se", "Sn", "Se", "Sn", "Se", "Sn", "Se", "Sn", "Se", "Sn", "Se", "Sn", "Se", "Sn", "Se", "Sn", "Se", "Sn", "Se", "Sn", "Se", "Sn", "Se", "Sn", "Se", "Sn", "Se", "I", "Hf", "N", "N", "Hf", "I", "I", "Hf", "N", "N", "Hf", "I", "I", "Hf", "N", "N", "Hf", "I", "I", "Hf", "N", "N", "Hf", "I", "I", "Hf", "N", "N", "Hf", "I", "I", "Hf", "N", "N", "Hf", "I", "I", "Hf", "N", "N", "Hf", "I", "I", "Hf", "N", "N", "Hf", "I", "I", "Hf", "N", "N", "Hf", "I", "I", "Hf", "N", "N", "Hf", "I", "I", "Hf", "N", "N", "Hf", "I"], "cell": [[9.825385, 0.0, 0.0], [0.957471, 13.26293, 0.0], [0.0, 0.0, 27.844929]], "positions": [[5.195577, 11.291952, 9.911539], [6.066015, 8.602442, 9.670984], [6.394031, 8.449895, 7.0], [8.941659, 9.549795, 7.240555], [9.269675, 9.397247, 9.911539], [10.140113, 6.707738, 9.670984], [0.642743, 6.55519, 7.0], [3.190371, 7.655091, 7.240555], [3.518387, 7.502543, 9.911539], [4.388825, 4.813034, 9.670984], [4.716841, 4.660486, 7.0], [7.264469, 5.760386, 7.240555], [7.592485, 5.607839, 9.911539], [8.462923, 2.91833, 9.670984], [8.790939, 2.765782, 7.0], [1.513181, 3.865682, 7.240555], [1.841198, 3.713135, 9.911539], [2.711635, 1.023625, 9.670984], [3.039652, 0.871078, 7.0], [5.587279, 1.970978, 7.240555], [5.915296, 1.81843, 9.911539], [7.743204, 12.391851, 9.670984], [8.071221, 12.239303, 7.0], [9.661377, 0.076274, 7.240555], [1.121479, 13.186656, 9.911539], [1.991917, 10.497147, 9.670984], [2.319933, 10.344599, 7.0], [4.867561, 11.444499, 7.240555], [6.125933, 10.619581, 20.844929], [8.23912, 11.021488, 18.650812], [7.498571, 9.011953, 18.251981], [8.23912, 11.021488, 16.518487], [7.498571, 9.011953, 16.119656], [6.125933, 10.619581, 13.925539], [6.758021, 7.002418, 20.844929], [8.871209, 7.404325, 18.650812], [8.130659, 5.394791, 18.251981], [8.871209, 7.404325, 16.518487], [8.130659, 5.394791, 16.119656], [6.758021, 7.002418, 13.925539], [7.390109, 3.385256, 20.844929], [9.503297, 3.787163, 18.650812], [8.762747, 1.777628, 18.251981], [9.503297, 3.787163, 16.518487], [8.762747, 1.777628, 16.119656], [7.390109, 3.385256, 13.925539], [2.640108, 11.825302, 20.844929], [4.753296, 12.227209, 18.650812], [4.012746, 10.217674, 18.251981], [4.753296, 12.227209, 16.518487], [4.012746, 10.217674, 16.119656], [2.640108, 11.825302, 13.925539], [3.272196, 8.208139, 20.844929], [5.385384, 8.610046, 18.650812], [4.644834, 6.600511, 18.251981], [5.385384, 8.610046, 16.518487], [4.644834, 6.600511, 16.119656], [3.272196, 8.208139, 13.925539], [3.904285, 4.590977, 20.844929], [6.017472, 4.992883, 18.650812], [5.276923, 2.983349, 18.251981], [6.017472, 4.992883, 16.518487], [5.276923, 2.983349, 16.119656], [3.904285, 4.590977, 13.925539], [4.536373, 0.973814, 20.844929], [6.649561, 1.375721, 18.650812], [6.866482, 12.629116, 18.251981], [6.649561, 1.375721, 16.518487], [6.866482, 12.629116, 16.119656], [4.536373, 0.973814, 13.925539], [9.611757, 9.41386, 20.844929], [1.899559, 9.815767, 18.650812], [1.15901, 7.806232, 18.251981], [1.899559, 9.815767, 16.518487], [1.15901, 7.806232, 16.119656], [9.611757, 9.41386, 13.925539], [10.243846, 5.796698, 20.844929], [2.531648, 6.198604, 18.650812], [1.791098, 4.18907, 18.251981], [2.531648, 6.198604, 16.518487], [1.791098, 4.18907, 16.119656], [10.243846, 5.796698, 13.925539], [1.050549, 2.179535, 20.844929], [3.163736, 2.581442, 18.650812], [2.423187, 0.571907, 18.251981], [3.163736, 2.581442, 16.518487], [2.423187, 0.571907, 16.119656], [1.050549, 2.179535, 13.925539], [8.979669, 13.031023, 20.844929], [0.31, 0.17, 18.650812], [10.352307, 11.423395, 18.251981], [0.31, 0.17, 16.518487], [10.352307, 11.423395, 16.119656], [8.979669, 13.031023, 13.925539]]}, "relaxed": {"symbols": ["Sn", "Se", "Sn", "Se", "Sn", "Se", "Sn", "Se", "Sn", "Se", "Sn", "Se", "Sn", "Se", "Sn", "Se", "Sn", "Se", "Sn", "Se", "Sn", "Se", "Sn", "Se", "Sn", "Se", "Sn", "Se", "I", "Hf", "N", "N", "Hf", "I", "I", "Hf", "N", "N", "Hf", "I", "I", "Hf", "N", "N", "Hf", "I", "I", "Hf", "N", "N", "Hf", "I", "I", "Hf", "N", "N", "Hf", "I", "I", "Hf", "N", "N", "Hf", "I", "I", "Hf", "N", "N", "Hf", "I", "I", "Hf", "N", "N", "Hf", "I", "I", "Hf", "N", "N", "Hf", "I", "I", "Hf", "N", "N", "Hf", "I", "I", "Hf", "N", "N", "Hf", "I"], "cell": [[9.825385, 0.0, 0.0], [0.957471, 13.26293, 0.0], [0.0, 0.0, 27.405209]], "positions": [[5.167969, 11.284263, 9.921651], [6.072644, 8.61875, 9.709898], [6.383281, 8.434614, 7.02163], [8.950462, 9.567165, 7.196132], [9.23251, 9.389848, 9.876133], [10.152327, 6.732616, 9.689319], [0.633128, 6.538286, 7.008821], [3.201285, 7.670179, 7.206035], [3.503142, 7.473022, 9.88259], [4.41778, 4.81812, 9.673957], [4.707567, 4.642121, 7.0], [7.273605, 5.777901, 7.246393], [7.588174, 5.583746, 9.925139], [8.494622, 2.922994, 9.695088], [8.78356, 2.745938, 7.014855], [1.525098, 3.882429, 7.252038], [1.83215, 3.707634, 9.930545], [2.727852, 1.042672, 9.711728], [3.030136, 0.853932, 7.023685], [5.59721, 1.983118, 7.245924], [5.9079, 1.811678, 9.925757], [7.749158, 12.402927, 9.706142], [8.060582, 12.225519, 7.019851], [9.671157, 0.088699, 7.254698], [1.116381, 13.170452, 9.937947], [2.001743, 10.497946, 9.709667], [2.307848, 10.327593, 7.023059], [4.873606, 11.460492, 7.236628], [6.121958, 10.623423, 20.404526], [8.237333, 11.023991, 18.214725], [7.489531, 9.018068, 17.819592], [8.249652, 11.014741, 16.087223], [7.500584, 9.009153, 15.695061], [6.145527, 10.611387, 13.498601], [6.753961, 7.004181, 20.404444], [8.868844, 7.402936, 18.215848], [8.120242, 5.399882, 17.815022], [8.881932, 7.393305, 16.087328], [8.131871, 5.393145, 15.685479], [6.759421, 7.008318, 13.494609], [7.386438, 3.38721, 20.40345], [9.501536, 3.787442, 18.211312], [8.752476, 1.784724, 17.814592], [9.512653, 3.777978, 16.081566], [8.763712, 1.775546, 15.685907], [7.387291, 3.384329, 13.487161], [2.635976, 11.82882, 20.404941], [4.752453, 12.230601, 18.214036], [4.003303, 10.227389, 17.819555], [4.764232, 12.220087, 16.084656], [4.014966, 10.219598, 15.693808], [2.649186, 11.824998, 13.482588], [3.268164, 8.210557, 20.404694], [5.38329, 8.61241, 18.216249], [4.635005, 6.60803, 17.817115], [5.395562, 8.605346, 16.089301], [4.646204, 6.600543, 15.691599], [3.275925, 8.219239, 13.515801], [3.900589, 4.593577, 20.403406], [6.015871, 4.993143, 18.212506], [5.265524, 2.990587, 17.814227], [6.026925, 4.985758, 16.083502], [5.27732, 2.982406, 15.685711], [3.905098, 4.589777, 13.490782], [4.53275, 0.977726, 20.403896], [6.647609, 1.377846, 18.21255], [6.857506, 12.638423, 17.816046], [6.65931, 1.370602, 16.082963], [6.869174, 12.629297, 15.687576], [4.5302, 0.964816, 13.491935], [9.607198, 9.416485, 20.405209], [1.897797, 9.819594, 18.216452], [1.149247, 7.814146, 17.81943], [1.910907, 9.813252, 16.090631], [1.161125, 7.803986, 15.696407], [9.627635, 9.410295, 13.52048], [10.239948, 5.798709, 20.404629], [2.529968, 6.197914, 18.214489], [1.780094, 4.195868, 17.814063], [2.541536, 6.189212, 16.086101], [1.791823, 4.18747, 15.684316], [10.248182, 5.792221, 13.485312], [1.047051, 2.182657, 20.403444], [3.160923, 2.582373, 18.211121], [2.414022, 0.579212, 17.81508], [3.171439, 2.573462, 16.081549], [2.424662, 0.569935, 15.685249], [1.046348, 2.171726, 13.485412], [8.976003, 13.034271, 20.404729], [0.309195, 0.172992, 18.214115], [10.341237, 11.433941, 17.818597], [0.322077, 0.163692, 16.084599], [10.355434, 11.425968, 15.691999], [8.97754, 13.02939, 13.490357]]}}, "notes_on_the_results": {"warnings": ["One barrier is too near zero for this method to settle the type of alignment."]}, "run_times": ["r²SCAN+rVV10 relaxation of a free sheet in VASP, on 8×8 k-points (4 atoms): 1,652 s on 16 vCPUs (AMD EPYC).", "r²SCAN and HSE06 bands of a free sheet in VASP, on 12×10 k-points (4 atoms): 305 s on 16 vCPUs (AMD EPYC).", "r²SCAN bands of a free sheet with spin–orbit coupling in VASP, on 36×30 k-points (4 atoms): 1,364 s on 16 vCPUs (AMD EPYC).", "r²SCAN+rVV10 relaxation of a free sheet in VASP, on 9×9 k-points (6 atoms): 476 s on 16 vCPUs (Intel Xeon).", "r²SCAN and HSE06 bands of a free sheet in VASP, on 12×12 k-points (6 atoms): 1,284 s on 16 vCPUs (AMD EPYC).", "r²SCAN bands of a free sheet with spin–orbit coupling in VASP, on 24×24 k-points (6 atoms): 400 s on 16 vCPUs (AMD EPYC).", "r²SCAN+rVV10 search for the stack's spacing in VASP, on 3×2 k-points (94 atoms): 2,668 s on 60 vCPUs (Intel Xeon).", "r²SCAN+rVV10 relaxation of the stack in VASP, on 3×2 k-points (94 atoms): 2,797 s on 60 vCPUs (AMD EPYC).", "r²SCAN+rVV10 energy and dipole of the stack in VASP, on 3×2 k-points (94 atoms): 2,556 s on 60 vCPUs (AMD EPYC).", "r²SCAN+rVV10 energy and dipole of the stack's lower sheet in VASP, on 3×2 k-points (28 atoms): 572 s on 60 vCPUs (Intel Xeon).", "r²SCAN+rVV10 energy and dipole of the stack's upper sheet in VASP, on 3×2 k-points (66 atoms): 1,186 s on 60 vCPUs (AMD EPYC)."]}